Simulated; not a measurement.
{"formula": "Hf3Ga4", "space_group": "Cmcm", "property": "optical response and colour of a metal", "method": {"name": "r²SCAN", "program": "dft", "known_error": "In our tests on 21 metals, its reflectance near 633 nm missed the measured one by 4 percentage points in the median, but by 19 to 28 in copper, TiN and AuAl₂, and in an earlier test by 38 in VN."}, "notes": ["The spectrum is that of independent particles, without local fields or spin–orbit coupling. The free electrons' damping isn't calculated, but taken as 0.1 eV. The transitions between bands are smeared by 0.1 eV, and their lifetimes, which would smooth peaks and dips, are left out.", "A reflectance is a flat surface's at normal incidence, and the colour is that of its mirror reflection in daylight. They and ε are means over polarisations. The film is free-standing and has that mean ε, and the sunlight is AM1.5G. The sphere is far smaller than the wavelength, and a value for a range is a mean over photon energy.", "The lowest plasmon is taken as the first energy at which ε₁ rises through zero with an ε₂ under 2, or under 5 if that zero is sharp. The strongest peak of energy loss can lie far higher. Over 8 eV ε₁ often grazes zero, so the plasmon can be many eV wide, and another zero could have counted. Its energy hasn't been tested against measurement."], "values": {"unscreened_plasma_energy_of_free_electrons_eV": 3.59, "least_unscreened_plasma_energy_over_polarisations_eV": 3.51, "polarisation_of_plasmon_and_onset": "none, as they are those of the mean ε", "lowest_plasmon_eV": 16.0, "interband_onset_eV": null, "reflectance_percent": {"450 nm": 44, "550 nm": 50, "633 nm": 50, "650 nm": 50}, "permittivity_at_633_nm": {"ε1": 6.5, "ε2": 21}, "interband_ε2": {"0.5 eV": 60, "0.75 eV": 29, "1 eV": 20, "1.25 eV": 19, "1.5 eV": 18, "2 eV": 21, "3 eV": 15, "5 eV": 12}, "colour_CIELAB": {"L*": 76, "a*": -1, "b*": 6, "C*": 6}, "sunlight_absorbed_by_an_opaque_piece_percent": 48, "daylight_through_a_10_nm_film_percent": 24, "width_of_hyperbolic_range_eV": 0.0, "absorption_of_a_small_sphere_in_water_um2_per_um3": {"400 to 700 nm": 13, "700 to 1350 nm": 6.1}, "mean_interband_ε2_from_800_to_2500_nm": 26}, "structure": {"cell": {"a": 3.838, "b": 9.97, "c": 13.064}, "sites": [["Hf", "4c", 0, 0.0148, 0.25], ["Hf", "8f", 0, 0.3027, 0.1], ["Ga", "4a", 0, 0, 0], ["Ga", "4c", 0, 0.7455, 0.25], ["Ga", "8f", 0, 0.4077, 0.6042]], "relaxed_in": "r²SCAN", "starting_structure": "a calculated one from the Alexandria database"}, "ground_state": {"method": "r²SCAN", "program": "dft", "energy_above_hull_meV_per_atom": 51, "magnetic_order": "none"}, "notes_on_the_results": {"notes": ["The free electrons' plasma energy is 3.59 eV (3.6 along a, 3.5 along b and 3.6 along c). The mean ε₁ first rises through zero at 1.08 eV, but with an ε₂ of 20 that is too damped to count as a plasmon. The lowest zero that is sharp, or has little loss, is the plasmon at 16.00 eV.", "The mean ε₂ of the transitions between bands is already over 1 at 0.3 eV, the lowest energy that is looked at, so no onset is given. A clear window, in which it stays under 1 just above the plasmon, is looked for only where the plasmon lies under 5 eV.", "At 633 nm, depending on the polarisation, it reflects 49% along a, 47% along b and 54% along c, a contrast of 7 points.", "The absorption of a small sphere of it in water has no strong, clear peak between 0.5 and 5 eV, but rises to 38 μm² per μm³ by 5 eV. The sphere's plasmon needs ε₁ near −3.5 and a small ε₂.", "From 4.97 eV to 5.42 eV, ε₁ is negative for one polarisation and positive for another, and that is the widest of several such stretches. But to count as hyperbolic it has to be larger in size than ε₂ in both, and no such range is 0.05 eV wide. Within that stretch it comes nearest at 5.33 eV, where ε is 0.90 + 15i along a, −0.83 + 13i along b and −0.09 + 14i along c."]}, "run_times": {"this_property": ["r²SCAN single point with independent-particle optics (14 atoms, 288 k-points, 144-point k-mesh for the optics, 236 bands, k·p interpolation between the k-points): 5.3 min on 4 vCPUs (Intel Xeon)."]}}